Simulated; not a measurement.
{"formula": "BaTi5O11", "space_group": "P2_1/c", "property": "Seebeck coefficient against doping and temperature", "of": {"carriers": "electrons"}, "method": {"name": "Boltzmann equation at a constant relaxation time, on HSE06's bands without spin–orbit coupling, as our own script fitted them to its levels and r²SCAN's", "program": "The DFT code and BoltzTraP2 26.3.1", "known_error": "In our only tests with gaps over 1 eV in r²SCAN, on three oxides and TiCoSb, whose gaps reach 2.2 eV, it fell short of all 14 measured coefficients, typically by a third. Those tests were with spin–orbit coupling. Our checks add no k-points between the lines that a note describes, so a value can occasionally be off by several times what they show, above all where many bands cross near an edge, as in a supercell."}, "notes": ["Each mass is that of one parabolic band with as many electrons and the same conductivity or Seebeck coefficient.", "The values without an axis are for grains of all orientations side by side. In so low a symmetry the axes are the conductivity's principal ones, which are found anew at each doping and temperature.", "While one sign of carrier conducts, the coefficient depends on how the relaxation time changes with energy, and not on its length. The second set of values has scattering in proportion to the density of states, which in doped crystals missed measurements by more, nearly always falling short, and sometimes had the wrong sign.", "The highest power factor is sought among the dopings of 10¹⁷ to 10²¹ per cm³ that give the coefficient the carriers' own sign, and leave the Fermi level within 0.5 eV of the gap.", "Doping only moves the Fermi level in the static crystal's bands, which is crude at 10²¹ per cm³. Phonon drag and polarons are left out, and whether the crystal can be so doped or so heated isn't calculated.", "The remaining notes are on the crystal's structure and ground state.", "In a wide-gap oxide of Ti, V, Nb, Ta, Mo or W, the gap in r²SCAN is typically 0 to 15% below the measured edge of absorption, by our tests."], "caution": "Some of these results are doubtful; see the notes after them.", "values": {"net_doping_per_cm3": [1e+18, 1e+19, 1e+20, 1e+21], "seebeck_coefficient_microvolt_per_K": {"300 K": [-602, -405, -216, -66], "600 K": [-697, -499, -303, -123], "900 K": [-752, -554, -356, -167]}, "seebeck_coefficient_with_scattering_by_density_of_states_microvolt_per_K": {"300 K": [-539, -342, -154, -9], "600 K": [-632, -434, -238, -56], "900 K": [-690, -492, -294, -102]}, "seebeck_coefficient_by_axis_microvolt_per_K": {"best conducting": {"300 K": [-603, -406, -217, -68], "600 K": [-698, -500, -304, -123], "900 K": [-750, -552, -355, -164]}, "second": {"300 K": [-607, -410, -220, null], "600 K": [null, null, null, null], "900 K": [null, null, null, null]}, "third": {"300 K": [-591, -394, -206, -73], "600 K": [-704, -506, -311, -142], "900 K": [-770, -571, -375, -190]}}, "conductivity_over_relaxation_time_1e18_per_ohm_m_s": {"300 K": [0.011, 0.11, 1.0, 7.3], "600 K": [0.0071, 0.071, 0.68, 5.1], "900 K": [0.0045, 0.045, 0.44, 3.6]}, "conductivity_over_relaxation_time_by_axis_1e18_per_ohm_m_s": {"best conducting": {"300 K": [0.015, 0.15, 1.5, 10], "600 K": [0.0099, 0.099, 0.96, 7.2], "900 K": [0.0063, 0.063, 0.61, 5.0]}, "second": {"300 K": [0.011, 0.11, 1.1, null], "600 K": [null, null, null, null], "900 K": [null, null, null, null]}, "third": {"300 K": [0.0065, 0.064, 0.6, 3.9], "600 K": [0.0041, 0.041, 0.39, 3.0], "900 K": [0.0027, 0.027, 0.27, 2.2]}}, "fermi_level_above_the_conduction_band_bottom_eV": {"300 K": [-0.12, -0.06, 0.01, 0.12], "600 K": [-0.3, -0.19, -0.06, 0.08], "900 K": [-0.53, -0.35, -0.17, 0.03]}, "conductivity_mass_in_electron_masses": {"300 K": [2.6, 2.6, 2.7, 3.9], "600 K": [4.0, 4.0, 4.1, 5.6], "900 K": [6.3, 6.3, 6.5, 7.9]}, "seebeck_mass_in_electron_masses": {"300 K": [2.3, 2.3, 2.4, 2.3], "600 K": [2.4, 2.4, 2.4, 2.3], "900 K": [2.5, 2.5, 2.5, 2.4]}, "highest_power_factor_over_relaxation_time_1e10_W_per_m_K2_s": {"300 K": 5.5, "600 K": 9.0, "900 K": 10}, "doping_at_that_power_factor_per_cm3": {"300 K": 2e+20, "600 K": 5e+20, "900 K": 8e+20}, "seebeck_coefficient_at_that_power_factor_microvolt_per_K": {"300 K": -152, "600 K": -179, "900 K": -188}, "gap_of_these_bands_eV": 4.29}, "structure": {"cell": {"a": 7.545, "b": 14.091, "c": 9.939, "beta": 130.28}, "sites": [["Ba", "4e", 0.0344, 0.0823, 0.2346], ["Ti", "4e", 0.0239, 0.661, 0.6559], ["Ti", "4e", 0.2395, 0.1758, 0.6894], ["Ti", "4e", 0.295, 0.6611, 0.0512], ["Ti", "4e", 0.4764, 0.5095, 0.7314], ["Ti", "4e", 0.4906, 0.1743, 0.07], ["O", "4e", 0.0195, 0.6037, 0.84], ["O", "4e", 0.0123, 0.7477, 0.0063], ["O", "4e", 0.2114, 0.5716, 0.6713], ["O", "4e", 0.2346, 0.2394, 0.8709], ["O", "4e", 0.2474, 0.0871, 0.0254], ["O", "4e", 0.2666, 0.7412, 0.8749], ["O", "4e", 0.2809, 0.0833, 0.5835], ["O", "4e", 0.2991, 0.5909, 0.2281], ["O", "4e", 0.4799, 0.2412, 0.2428], ["O", "4e", 0.4988, 0.0979, 0.9119], ["O", "4e", 0.5063, 0.5745, 0.1065]], "relaxed_in": "r²SCAN", "starting_structure": "a measured one from the Crystallography Open Database"}, "ground_state": {"method": "r²SCAN", "program": "dft", "energy_above_hull_meV_per_atom": 1, "magnetic_order": "none"}, "notes_on_the_results": {"notes": ["The bands are r²SCAN's, corrected by a fit to HSE06's own levels at 34 k-points. Near the edges the fit misses a point that is left out of it by about 3 meV, on average.", "The bands have a gap of 4.29 eV, against a gap of 3.14 eV in r²SCAN.", "These bands leave out spin–orbit coupling, which in so large a cell could need more than the 108 GiB of memory that we gave a run. It would change the coefficient wherever it splits or moves a band's edge. In the DFT code's r²SCAN, the bands have a gap of 3.13 eV with it, and a gap of 3.14 eV without.", "The sums count the calculated bands' states within 1.2 eV of the band edges, with BoltzTraP2's limit on the Fermi function's argument (fd._FD_XMAX) set to 60. For the second set, our script finds the mean squared velocity at each energy in bins of 0.005 meV, on up to eight randomly shifted k-meshes.", "BoltzTraP2 interpolated the bands from 423 k-points that symmetry leaves distinct, and misses further points near the edges by about 2 meV. The crystal's lattice planes lie up to 14.1 Å apart, so each k-point near a band edge was put on a line of 16 across the zone, at right angles to those planes. As a check, the sums were repeated with lines of half as many, and with a Fourier series that is smoother from one line to the next, each time with other random shifts. That changes the given tables of Seebeck coefficients and conductivities by 5% or less, with a coefficient's size taken as at least 86 μV/K and at most 500. Any that it changes by over 5%, or doesn't give, is null, as is an axis's coefficient wherever its conductivity is. So is any mass or power factor that rests on one, or itself changes by over 10%, or whose best doping isn't settled."]}, "run_times": {"this_property": ["r²SCAN single point with band energies, 7 runs (68 atoms, 12 k-points): from 14 s (bands at 3 k-points) to 53 s (bands at 38 k-points) on 16 vCPUs (AMD EPYC), summing to 3.3 min.", "Gaussian-process model of a hybrid's correction to the bands, 3 runs: 1 to 2 s each on 4 vCPUs (AMD EPYC), summing to 4 s.", "HSE06 single point with band energies, 5 runs (68 atoms, 6 k-points, bands at 6 k-points, light settings): 39 to 51 s each on 32 vCPUs (AMD EPYC), summing to 3.5 min.", "r²SCAN single point with band energies, 7 runs (68 atoms, 12 k-points): from 64 s (bands at 49 k-points) to 5.5 min (bands at 48 k-points) on 16 vCPUs (Intel Xeon), summing to 17 min.", "BoltzTraP2, band interpolation and Boltzmann transport, 3 runs (68 atoms, 71 bands): from 46 s (229 irreducible k-points) to 75 s (423 irreducible k-points) on 4 vCPUs (AMD EPYC), summing to 3.2 min.", "Together these used 7.6 vCPU-hours."]}}